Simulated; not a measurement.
{"formula": "MnAu4Al", "space_group": "C2/m", "property": "relaxed structure and formation energy", "method": {"name": "r²SCAN", "program": "our DFT code", "known_error": "On magnetic metals in our tests, it missed measured formation enthalpies by 0.08 eV per atom and volumes by 2% on average. Its competing phases and elements may have used one too. Put on one zero, their energies agreed within 0.13 meV per atom in nine of ten, but about one magnetic run in fifty ended in another state."}, "notes": ["A learned potential took the relaxation's first steps, and DFT finished it. No distortion of lower symmetry was looked for, except any that an order of spins or orbitals brings, so the crystal may be unstable against one.", "The values with spin–orbit coupling rest on a further run, with no atom moved and the spins started along c. All the others leave it out. In our tests on six compounds, our DFT code and VASP differed by 0.01 eV per atom on average in the coupling's effect on the formation energy.", "The hull is built from a list of measured and predicted phases of these elements, in the same method. Most of those were relaxed by a learned potential and then loosely by DFT, which in a few left the potential's cell as it was.", "In our tests the cohesive energies of 22 transition metals missed by 0.4 eV per atom on average, and a compound carries its elements' errors in proportion.", "The states at the Fermi level are averaged over about 0.1 eV.", "A label such as Au1 counts that element's sites, in the structure's order.", "The formation energy is relative to antiferromagnetic δ-Mn (lower in r²SCAN than its usual form), fcc Au and fcc Al.", "Our list of phases has no other structure of this formula, so none was compared.", "A non-collinear magnetic order, of which none was calculated, may be lower.", "r²SCAN can give a metal moments that are too large, or that the real one lacks, and can choose the wrong order."], "structure": {"cell": {"a": 9.485, "b": 3.372, "c": 6.661, "beta": 110.95}, "sites": [["Mn", "2a", 0, 0, 0], ["Au", "4i", 0.3354, 0, 0.1761], ["Au", "4i", 0.3487, 0, 0.6644], ["Al", "2c", 0, 0, 0.5]], "relaxed_in": "r²SCAN", "before_relaxation": {"source": "a guess, made by putting other elements into another crystal's structure, and relaxing or resizing it with learned potentials", "space_group": "C2/m", "cell": {"a": 9.469, "b": 3.396, "c": 6.586, "beta": 110.1}, "sites": [["Mn", "2a", 0, 0, 0], ["Au", "4i", 0.3352, 0, 0.1763], ["Au", "4i", 0.3503, 0, 0.6633], ["Al", "2c", 0, 0, 0.5]]}}, "values": {"formation_energy_eV_per_atom": -0.313, "energy_above_hull_meV_per_atom": 0, "cohesive_energy_eV_per_atom": 3.73, "band_gap_eV": 0.0, "states_at_fermi_level_per_eV_per_atom": 0.25, "unenhanced_sommerfeld_coefficient_mJ_per_K2_per_mol_of_atoms": 0.58, "density_g_per_cm3": 14.52, "volume_Å3_per_atom": 16.58, "magnetic_order": "antiferromagnetic", "kind_of_order_is_decided_in_this_method": true, "net_moment_μB_per_formula_unit": 0.0, "formation_energy_with_spin_orbit_eV_per_atom": -0.329, "band_gap_with_spin_orbit_eV": 0.0, "states_at_fermi_level_with_spin_orbit_per_eV_per_atom": 0.25, "dimensions_of_bonding": 3, "is_polar": false, "nearest_neighbours_Å": {"Au–Al": 2.69, "Mn–Au": 2.76}, "neighbours": {"Mn": "10 Au (4 at 2.76, 4 at 2.82 and 2 at 2.97 Å)", "Au1": "2 Al at 2.74 Å, 6 Au at 2.80 to 3.21 Å and 3 Mn (2 at 2.82 and 1 at 2.97 Å)", "Au2": "3 Al (2 at 2.69 and 1 at 3.09 Å), 2 Mn at 2.76 Å and 6 Au at 2.80 to 3.21 Å", "Al": "10 Au (4 at 2.69, 4 at 2.74 and 2 at 3.09 Å)"}, "shortest_distances_of_other_pairs_Å": {"Mn–Al": 3.33, "Mn–Mn": 3.37, "Al–Al": 3.37}, "lowest_mixture_of_other_formulas": [{"formula": "MnAu2", "space_group": "I4/mmm", "share_of_atoms": 0.5, "formation_energy_eV_per_atom": -0.299, "structure_is_from": "the Materials Project"}, {"formula": "Au7Al4", "space_group": "P2_1/m", "share_of_atoms": 0.333, "formation_energy_eV_per_atom": -0.349, "structure_is_from": "our own calculations"}, {"formula": "Au8Al3", "space_group": "R-3c", "share_of_atoms": 0.167, "formation_energy_eV_per_atom": -0.274, "structure_is_from": "the Materials Project"}], "energy_above_that_mixture_meV_per_atom": -1}, "notes_on_the_results": {"notes": ["The relaxed crystal is itself among the listed phases, one built by analogy with a form of TiAu₄Al."]}, "run_times": {"relaxation_and_ground_state": ["The learned potential PET-OMat, first guess at the structure, which DFT may not use (6 atoms): 9 s on 4 vCPUs (Intel Xeon).", "Our DFT code, r²SCAN single point, 4 runs (6 atoms, spin-polarised): from 13 s (120 k-points) to 21 s (480 k-points, light settings) on 4 vCPUs (AMD EPYC), summing to 70 s.", "Our DFT code, r²SCAN single point, 9 runs (spin-polarised): from 11 s (12 atoms, 240 k-points, light settings) to 37 s (24 atoms, 120 k-points, light settings) on 16 vCPUs (AMD EPYC), summing to 2.8 min.", "Our DFT code, r²SCAN relaxation, 5 runs (spin-polarised): from 18 s (6 atoms, 480 k-points, 6 steps) to 35 s (12 atoms, 480 k-points, 4 steps) on 16 vCPUs (AMD EPYC), summing to 2.3 min.", "Our DFT code, r²SCAN single point with band energies (12 atoms, 480 k-points, bands at 314 k-points, spin-polarised): 45 s on 16 vCPUs (AMD EPYC).", "Our DFT code, r²SCAN single point with density of states (12 atoms, 108 k-points, 864-point k-mesh for the density of states, spin-polarised): 26 s on 16 vCPUs (AMD EPYC).", "Our DFT code, r²SCAN+SOC single point with density of states (12 atoms, 108 k-points, 864-point k-mesh for the density of states): 5.5 min on 16 vCPUs (AMD EPYC).", "Together these used 3.2 vCPU-hours."]}}